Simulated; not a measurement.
{"formula": "Ca2RhIn6", "space_group": "P-3m1", "property": "electric field gradients and quadrupole couplings", "method": {"name": "r²SCAN", "program": "dft", "known_error": "In our tests on 74 crystals, 83 quadrupole couplings of various elements lay typically 10% from the measured ones, and within 25% four times in five, though small ones can be far off."}, "notes": ["The gradients are for atoms at rest. Vzz is the tensor's principal value of largest size. A coupling is the size of eQVzz/h, for the isotope's tabulated quadrupole moment Q (Stone, IAEA, INDC(NDS)-0833, 2021).", "Spin–orbit coupling is left out, which can move the gradients at and beside In. In our tests it moved some heavy elements' by next to nothing, and Bi's in Bi₂Se₃ by over half."], "caution": "Some of these results are doubtful; see the notes after them.", "structure": {"cell": {"a": 6.355, "c": 6.294}, "sites": [["Ca", "2d", "1/3", "2/3", 0.1477], ["Rh", "1a", 0, 0, 0], ["In", "6i", 0.1713, 0.8287, 0.6907]], "relaxed_in": "r²SCAN", "starting_structure": "a calculated one from the Alexandria database"}, "values": {"sites": {"Ca": {"Vzz_1e21_V_per_m2": 1.12, "asymmetry": 0.0, "isotope": "43Ca", "quadrupole_coupling_size_MHz": 1.11, "highest_NQR_line_MHz": 0.237}, "Rh": {"Vzz_1e21_V_per_m2": -1.74, "asymmetry": 0.0}, "In": {"Vzz_1e21_V_per_m2": -7.28, "asymmetry": 0.13, "Vzz_axis": "at 27° to its shortest bond (to Rh)", "isotope": "115In", "quadrupole_coupling_size_MHz": 136, "highest_NQR_line_MHz": 22.6}}}, "ground_state": {"method": "r²SCAN", "program": "dft", "energy_above_hull_meV_per_atom": 102, "magnetic_order": "none"}, "notes_on_the_results": {"notes": ["Among the atoms of In, Vzz lies along 3 different directions.", "By Löwdin's projections, In's p orbital along the axis of Vzz holds 0.76 electrons, and the two across it 0.68 each on average. These counts move charge from anions to cations, so they compare only between sites with like neighbours, and to about 0.03 electron. In our tests an imbalance of under 0.2 electron followed the gradient poorly.", "At Ca and Rh, a coarser mesh of k-points may change the gradient by up to a quarter, or by 0.04 × 10²¹ V/m² where it is small."]}, "run_times": {"this_property": ["r²SCAN single point with electric field gradients, 2 runs (9 atoms): 10 s (10×10×10 k-mesh) and 20 s (13×13×13 k-mesh) on 16 vCPUs (AMD EPYC).", "r²SCAN single point (9 atoms, 486 k-points): 30 s on 4 vCPUs (AMD EPYC).", "Together these used 10 vCPU-minutes."]}}